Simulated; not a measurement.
{"material": "amorphous Al₈₃Zr₁₇ oxide", "family": "amorphous high-κ oxides", "design": {"base": "Al", "second": "Zr", "second_percent": 17, "third": null, "third_percent": 0, "fourth": null, "fourth_percent": 0, "nitrogen": 0}, "nominal_atomic_percent": {"Al": 32.11, "O": 61.32, "Zr": 6.58}, "method": "One cell of this glass, which learned potentials quenched from the melt and DFT then relaxed. One cell's values scatter about the glass's. Springs kept the hot anions from pairing. So fast a quench leaves more disorder than a real glass has, and the composition may really crystallise or unmix. VASP then calculated the cells in r²SCAN+rVV10 at one k-point, without spin. A cell counts as relaxed if no force is over 0.15 eV/Å. A learned potential proposes how the ions follow a strain or a field, and directions in which it slides are pinned. That can leave one cell's modulus a fifth too high. The moduli are Voigt's averages, an upper bound. Neighbours are counted within 1.32 times the cation's usual distance to its three nearest anions, and their means are over the cations. The mean bond length averages each kind of bond's median. The formation energy is from the elements' crystals and molecules, whose runs had their own cutoff and k-meshes, with no correction. The electrons' responses are plain r²SCAN's. The spectrum is of independent electrons on a finer mesh, with the empty bands raised by HSE06's shift. Tauc's line is fitted where α is 30,000 to 200,000 per cm, and no gap is given where it ends well below the cells' lowest transitions. The index is at 633 nm, from ε∞ in a finite field, with that spectrum's dispersion.", "check_against_measurements": {"summary": "Against measurements on dense films and bulk glasses of oxides and oxynitrides, this method's mean error, and its root-mean-square error in a change, were: density 1% low and 5% (45 cases); Young's modulus 18% low and 21% (29 cases); index 1% high and 3% (34 cases); dielectric constant κ 3% low and 37% (76 cases); Tauc gap 13% low and 23% (31 cases, and 1 with no value). Over amorphous materials of all sorts, they were 1% high and 2% for 50 bond lengths, and 1% high and 13% for 53 coordination numbers. No formation energy or thermal conductivity was compared.", "properties": {"density": {"bar": "met", "least_change_taken_as_resolved": "12%"}, "Young's modulus": {"bar": "missed, with an error in a change of 21% (23% among films), against a bar of 11% and 64% for predicting no change", "least_change_taken_as_resolved": "26%"}, "refractive index": {"bar": "missed, with an error in a change of 4.1% among films, against a bar of 3.5% and 19% for predicting no change", "least_change_taken_as_resolved": "7%"}, "dielectric constant κ": {"bar": "missed, with an error in a change of 37% (45% among films), against a bar of 15% and 90% for predicting no change", "least_change_taken_as_resolved": "57%"}, "Tauc gap": {"bar": "missed, with an error in a change of 23%, against a bar of 9% and 39% for predicting no change", "least_change_taken_as_resolved": "26%"}, "mean bond length": {"bar": "missed, with an error in a change of 2.7% among films, against a bar of 2% and 22% for predicting no change", "least_change_taken_as_resolved": "4%"}, "mean coordination number": {"bar": "missed, with an error in a change of 13% (15% among films), against a bar of 10% and 69% for predicting no change", "least_change_taken_as_resolved": "17%"}}}, "atoms_in_the_cell": {"Al": 32, "O": 60, "Zr": 6}, "density_g_per_cm3": 3.682, "youngs_modulus_gpa": 161.891, "mean_coordination": 4.947, "mean_bond_length_angstrom": 1.882, "formation_energy_ev_per_atom": -3.273, "static_dielectric_constant": 11.317, "refractive_index": 1.788, "tauc_gap_ev": 5.768, "bulk_modulus_gpa": 138.031, "shear_modulus_gpa": 62.05, "electronic_dielectric_constant": 3.135, "hse06_gap_between_levels_at_gamma_ev": 5.4, "failures": [], "structure_from_the_learned_potential": {"cubic_cell_side_angstrom": 10.22, "positions_angstrom": {"Al": [[7.365, 5.802, 1.2], [10.057, 6.586, 5.302], [3.343, 2.022, 9.824], [4.649, 4.95, 2.954], [6.024, 8.397, 0.274], [7.198, 5.51, 4.238], [5.413, 1.794, 2.298], [0.876, 2.268, 9.792], [3.26, 9.476, 9.279], [1.696, 2.788, 6.795], [0.567, 6.46, 2.553], [0.497, 1.815, 4.196], [3.526, 8.442, 5.925], [8.143, 1.11, 2.984], [8.343, 2.469, 0.406], [5.398, 0.168, 4.623], [8.964, 1.711, 6.702], [8.719, 8.316, 1.74], [8.655, 9.316, 8.922], [9.723, 4.965, 0.529], [6.758, 3.496, 8.089], [9.396, 4.012, 3.554], [4.888, 0.56, 7.164], [9.761, 4.593, 7.988], [3.216, 7.459, 1.39], [4.482, 5.521, 9.953], [7.134, 6.332, 8.416], [2.356, 4.426, 1.66], [5.933, 0.964, 9.913], [1.954, 4.729, 4.697], [5.714, 7.604, 3.313], [2.815, 10.011, 3.347]], "O": [[2.126, 2.507, 8.467], [8.067, 4.224, 0.921], [0.214, 8.161, 2.467], [2.183, 0.543, 9.985], [9.8, 3.506, 9.615], [7.112, 1.572, 1.547], [4.956, 8.671, 4.762], [5.313, 3.558, 7.0], [5.26, 3.227, 3.238], [1.533, 1.371, 5.759], [5.449, 5.098, 4.922], [10.127, 3.04, 7.116], [3.103, 6.861, 6.478], [5.793, 4.999, 8.905], [7.127, 2.288, 9.334], [8.016, 4.858, 7.922], [4.436, 0.48, 3.132], [1.155, 8.568, 7.448], [1.243, 6.303, 4.259], [1.966, 6.198, 1.43], [4.669, 7.148, 0.351], [6.015, 6.864, 7.091], [0.61, 3.575, 4.558], [9.385, 2.341, 2.951], [7.074, 9.735, 9.623], [4.72, 1.931, 0.717], [1.401, 0.811, 3.036], [3.776, 9.417, 7.455], [4.181, 6.864, 2.892], [4.619, 1.375, 5.645], [8.946, 9.94, 2.425], [2.949, 4.393, 3.337], [4.772, 9.639, 10.196], [0.273, 5.786, 6.801], [9.829, 1.305, 0.377], [7.729, 3.813, 4.344], [0.322, 4.616, 2.112], [9.535, 8.821, 0.134], [4.671, 1.427, 8.617], [6.738, 1.123, 4.046], [9.376, 8.219, 5.494], [0.182, 5.799, 9.305], [7.013, 7.262, 4.504], [6.383, 5.697, 2.622], [2.699, 4.155, 6.182], [6.75, 8.336, 1.981], [2.407, 8.01, 9.736], [3.252, 5.499, 8.684], [2.598, 9.012, 1.943], [8.203, 7.821, 7.961], [9.306, 0.201, 7.632], [9.387, 0.952, 5.125], [7.07, 6.906, 10.075], [6.363, 9.987, 6.489], [7.414, 2.445, 6.71], [2.113, 3.002, 0.652], [8.981, 6.484, 1.499], [4.13, 4.657, 1.179], [2.327, 9.215, 4.892], [9.036, 5.753, 4.109]], "Zr": [[0.55, 9.694, 6.015], [4.461, 5.368, 6.939], [7.308, 8.29, 6.217], [1.66, 6.807, 8.28], [0.681, 9.883, 1.343], [6.028, 2.979, 5.158]]}}, "structure_relaxed_by_dft": {"cubic_cell_side_angstrom": 10.225, "positions_angstrom": {"Al": [[7.378, 5.804, 1.203], [10.066, 6.588, 5.306], [3.348, 2.03, 9.827], [4.658, 4.949, 2.961], [6.025, 8.398, 0.275], [7.201, 5.512, 4.238], [5.416, 1.792, 2.294], [0.882, 2.265, 9.797], [3.259, 9.476, 9.281], [1.696, 2.787, 6.799], [0.573, 6.465, 2.557], [0.496, 1.817, 4.199], [3.529, 8.449, 5.926], [8.148, 1.112, 2.976], [8.352, 2.472, 0.398], [5.41, 0.17, 4.628], [8.966, 1.707, 6.712], [8.727, 8.319, 1.744], [8.654, 9.314, 8.924], [9.738, 4.965, 0.531], [6.755, 3.498, 8.09], [9.402, 4.016, 3.56], [4.887, 0.572, 7.165], [9.766, 4.591, 7.995], [3.216, 7.464, 1.387], [4.484, 5.522, 9.959], [7.132, 6.332, 8.418], [2.359, 4.424, 1.664], [5.935, 0.962, 9.917], [1.958, 4.729, 4.702], [5.717, 7.606, 3.316], [2.819, 10.021, 3.347]], "O": [[2.127, 2.515, 8.471], [8.08, 4.225, 0.924], [0.225, 8.167, 2.469], [2.184, 0.544, 9.983], [9.807, 3.503, 9.622], [7.114, 1.577, 1.546], [4.956, 8.679, 4.763], [5.316, 3.57, 6.994], [5.277, 3.229, 3.232], [1.533, 1.374, 5.763], [5.435, 5.1, 4.904], [10.13, 3.035, 7.125], [3.096, 6.872, 6.481], [5.793, 4.997, 8.909], [7.125, 2.293, 9.342], [8.02, 4.856, 7.934], [4.443, 0.486, 3.136], [1.144, 8.581, 7.459], [1.246, 6.302, 4.264], [1.969, 6.198, 1.432], [4.666, 7.154, 0.342], [6.02, 6.86, 7.088], [0.615, 3.577, 4.559], [9.386, 2.345, 2.961], [7.081, 9.737, 9.637], [4.72, 1.926, 0.719], [1.398, 0.81, 3.04], [3.776, 9.43, 7.457], [4.188, 6.865, 2.888], [4.622, 1.383, 5.642], [8.943, 9.941, 2.421], [2.955, 4.392, 3.341], [4.775, 9.641, 10.192], [0.266, 5.785, 6.806], [9.838, 1.305, 0.381], [7.739, 3.817, 4.353], [0.325, 4.621, 2.123], [9.539, 8.817, 0.128], [4.675, 1.442, 8.618], [6.753, 1.118, 4.049], [9.384, 8.216, 5.498], [0.186, 5.794, 9.311], [7.005, 7.257, 4.519], [6.395, 5.701, 2.623], [2.693, 4.159, 6.193], [6.757, 8.331, 1.981], [2.4, 8.016, 9.747], [3.255, 5.509, 8.69], [2.612, 9.021, 1.942], [8.197, 7.82, 7.965], [9.292, 0.197, 7.639], [9.395, 0.948, 5.136], [7.068, 6.902, 10.081], [6.356, 9.998, 6.491], [7.416, 2.449, 6.716], [2.115, 3.004, 0.655], [8.996, 6.488, 1.497], [4.135, 4.664, 1.183], [2.331, 9.219, 4.892], [9.04, 5.759, 4.112]], "Zr": [[0.553, 9.7, 6.008], [4.453, 5.376, 6.943], [7.312, 8.302, 6.215], [1.653, 6.819, 8.287], [0.685, 9.88, 1.338], [6.032, 2.981, 5.16]]}}, "run_times": ["melt and quench on the learned potential PET-MAD-S 1.6 (with VASP's single points, to correct its pressure), 6 runs (98 to 101 atoms): 3,572 to 6,512 s each on 4 vCPUs (AMD EPYC, Intel Xeon).", "r²SCAN+rVV10 relaxation in VASP, 6 runs (98 to 101 atoms): 153 to 414 s each on 16 vCPUs (AMD EPYC, Intel Xeon).", "r²SCAN response to a field in VASP, 4 runs (98 to 101 atoms): 501 to 1,371 s each on 16 vCPUs (AMD EPYC, Intel Xeon).", "r²SCAN+rVV10 force constants in VASP, 4 runs (98 to 101 atoms): 334 to 509 s each on 16 vCPUs (AMD EPYC, Intel Xeon).", "r²SCAN+rVV10 elastic constants in VASP, 5 runs (98 to 101 atoms): 514 to 1,135 s each on 16 vCPUs (AMD EPYC, Intel Xeon).", "HSE06 levels in VASP, 4 runs (98 to 101 atoms): 97 to 163 s each on 16 vCPUs (AMD EPYC, Intel Xeon).", "r²SCAN optical spectrum in VASP, 4 runs (98 to 101 atoms): 306 to 366 s each on 16 vCPUs (AMD EPYC, Intel Xeon).", "r²SCAN+rVV10 elastic constants in VASP, with no result: 842 s on 16 vCPUs (AMD EPYC)."]}